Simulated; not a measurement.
{"formula": "Cs2NaYF6", "space_group": "Fm-3m", "property": "band gap under pressure", "method": {"name": "r²SCAN, from cells of slightly less and more volume with the shape and atoms relaxed, at 0 K", "program": "dft", "known_error": "In our tests of r²SCAN on nine mostly stiff crystals without moments, the gap's dE/d ln V was on average 1.0 eV from the measured one and its dE/dP 7 meV per GPa, though a soft crystal's error per GPa can be many times that."}, "notes": ["The remaining notes are on the crystal's structure and ground state.", "The gap of a halide in r²SCAN is typically 25 to 35% too narrow, by our tests."], "values": {"gap_slope_with_pressure_meV_per_GPa": 169, "gap_slope_with_log_volume_eV": -6.46, "least_direct_gap_slope_with_log_volume_eV": -6.46, "hydrostatic_bulk_modulus_GPa": 38.2}, "structure": {"cell": {"a": 9.025}, "sites": [["Cs", "8c", 0.25, 0.25, 0.25], ["Na", "4a", 0, 0, 0], ["Y", "4b", 0.5, 0.5, 0.5], ["F", "24e", 0.2589, 0, 0]], "relaxed_in": "r²SCAN", "starting_structure": "a calculated one from the Materials Project"}, "ground_state": {"method": "r²SCAN", "program": "dft", "energy_above_hull_meV_per_atom": 0, "band_gap_eV": 8.1, "magnetic_order": "none"}, "notes_on_the_results": {"notes": ["With 2% less and more volume (steps of 0.02 in ln V), and the shape and atoms relaxed, the pressure changes by +0.81 and −0.72 GPa, which is a bulk modulus of 38.2 GPa.", "The r²SCAN gap changes by +131 meV when squeezed and by −127 meV when stretched, so dE/d ln V is −6.46 eV and dE/dP is 169.2 meV per GPa.", "The gap stays direct, so the least direct gap has nearly the same slope."]}, "run_times": {"this_property": ["r²SCAN relaxation in a fixed cell, 3 runs (10 atoms, 6×6×6 k-mesh): from 12 s to 18 s (both of those: 3 steps) on 4 vCPUs (AMD EPYC), summing to 44 s.", "r²SCAN single point with band energies, 3 runs (10 atoms, 4×4×4 k-mesh, bands at 22 k-points): 8 to 10 s each on 4 vCPUs (AMD EPYC), summing to 27 s.", "Together these used 4.7 vCPU-minutes."]}}